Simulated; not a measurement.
{"subject": "A step of wet etching: the Si–Ge bond of Si(OH)₃–GeH₃, attacked in water by peracetic acid, as an oxidant, with 3 further water molecules", "context": "The cluster is a free molecule that stands for one site of SiGe, with no lattice to hold it. The etchant is met in mixtures of HF, H₂O₂ and acetic acid. Clusters and etchants are crossed systematically, so this needn't be a workable etch, and one step's rate isn't a film's etch rate.", "cluster_smiles": "O[Si:1](O)(O)[GeH3:2]", "etchant_smiles": "[OH:3][O:4]C(C)=O", "numbered_atoms": "1 is the centre, 2 leaves it, and 3 or an atom like it attacks, and parts from 4. Protons on N, O, S and halogens are free to move, so the names are of the starting forms.", "total_charge": 0, "method": {"search": "A learned potential (OrbMol-v2), with a correction for the solvent that we fitted to DFT, searched at random for the complexes, intermediates and saddles, with protons passing directly or by way of the other molecules. It kept only paths on which the named etchant breaks the named bond, though a water may bind the centre too, and which leave the cluster's other bonds whole. So an attack by another of the molecules, on another bond or on a capping group may be faster. Most of that search ran on a quicker network that we taught to copy the potential, which then refined the lowest. All structures are closed shells, so no path by way of radicals, or of the solid's own electrons and holes, was searched.", "structures_and_vibrations": "B3LYP-D4 in PySCF, in a C-PCM continuum of water with SMD's radii (but at least 2 Å for metals), then converged the lowest candidates, followed each saddle downhill to both its ends by relaxations in short steps, and gave the vibrations, by differences of its forces. Its basis is def2-SVP on H to F, and def2-TZVP on heavier atoms without the main groups' f functions, with diffuse functions on N, chalcogens and halogens. Every structure, vibration and energy here is from DFT or beyond. ", "energies": "Final energies are single points by PySCF, in the def2-TZVPD basis with density fitting, in SMD's continuum of water at 25 °C, with SMD18's radii for Br and I and at least 2 Å for each metal. Elements past Kr have def2's scalar-relativistic core potentials, and there is no other relativity, no spin–orbit coupling and no counterpoise correction. The second continuum is C-PCM, with 1.2 times the van der Waals radii (1.32 Å for H, and at least 2.4 Å for metals) and no surface tensions. The values in a vacuum are on the same structures. There most ions with two or more negative charges don't bind their last electrons, which only the basis holds in. CCSD(T) is a composite estimate of its basis limit in a vacuum, with ωB97M-V's solvation energy added: Hartree–Fock in quadruple zeta, MP2's correlation extrapolated from triple and quadruple zeta (both by PySCF), and Psi4's DLPNO-CCSD(T) less its local MP2 in triple zeta, with its normal cut-offs, but for a tight one on pairs and looser ones on triples. The bases are jun-cc-pV(n+d)Z for H, B to F and Al to Cl, cc-pwCVnZ for the d block, and aug-cc-pwCVnZ less its highest diffuse shell for the heavier p block, with core potentials from Cu on. The d block's outer cores and the heavier p block's d shells are correlated, and other cores are frozen. On 14 small reactions of ours, the local approximation was 0.014 eV (0.6% of their mean size) from canonical CCSD(T) on average, and at most 0.04 eV (3%), and bound every complex a little too weakly.", "charges_and_bond_orders": "Charges, Wiberg's bond orders (both in intrinsic atomic orbitals) and frontier levels are ωB97M-V's in SMD. Atoms are numbered by their lines in that point's own structure, and angles are in degrees.", "free_energies": "A free energy adds to each method's energy the zero-point and thermal terms of a rigid rotor and harmonic oscillator, with Grimme's free-rotor entropy for soft modes, at 1 mol/L. Each state is the lowest arrangement that was found for it, with no symmetry number or entropy of conformers, so values are for one bond. Changes of conformer and of hydrogen bonds, the moves of protons away from an intermediate's centre or within the reactants' and products' complexes, and a metal's uptake of water are all taken to be fast.", "barriers_and_rates": "The barrier is the largest rise in free energy along the path, from the separate reactants, their complex, or any intermediate that is reached before that rise's top. B3LYP-D4, with estimated thermal terms, judges which minima off the path are so reached. But where such a minimum seemed deep enough to raise the barrier, and its way in lay within about 30 kJ/mol of that top, ωB97M-V at 25 °C settles it for all methods. Every method's barrier is along the path that is lowest by ωB97M-V, which needn't be its own lowest. Rates are Eyring's, with no tunnelling or recrossing. The continuum is that of pure water at 25 °C at every temperature, which is a rough stand-in for a hot or concentrated bath, and its own entropy is counted in the energy. Bringing molecules together costs a gas's entropy here, so a barrier from the separate reactants probably grows too fast with temperature, by roughly 15 kJ/mol in 100 K, and these rates give no reliable activation energy."}, "known_errors": "These calculations missed their check against measurements, in every method. On 31 measured rates of molecules in water, ωB97M-V's barriers are 13 kJ/mol (17%) off on average, which is over a hundredfold in rate. It orders 49 of 53 clearly different pairs of molecules' rates rightly, but its differences are about as far off as the measured ones are large. Against 19 etch rates of Si, Ge and their compounds, each taken as one site's barrier, it's 27 kJ/mol (30%) off, and orders only 16 of 21 clear pairs rightly, so it doesn't predict selectivities. Its 22 activation energies are 30 kJ/mol (51%) too low on average. No molecule tested an oxidation, fluoride's attack on Si, or any bond of Si or Ge but Si–O, and nothing tested HfO₂, ZrO₂, a low-k film or any III–V compound but AlN. For bonds of Ge, ωB97M-V rightly makes SiGe slower than Si in TMAH, but with a barrier 40 kJ/mol (46%) too high. That of Ge in H₂O₂ is 57 (83%) too high, which wrongly makes it slower than Si there, though it really etches far faster. In our oxidations by peroxides, ωB97M-V is on average 14 kJ/mol (about 12% of the barrier) above CCSD(T) at 100 highest saddles whose O–O is over 1.7 Å, by up to 49, but on average level with it at 292 shorter ones. So a barrier with a long O–O is probably too high, and its choice between two mechanisms with unlike O–O lengths is unreliable. The products' complex is the lowest oxidised form that was found, which may lie further steps beyond the last saddle. In our own tests, three new searches in place of the one, with an earlier and less thorough way of following them up, moved 102 barriers by 4 kJ/mol (6%) on average, 13 of them by over 10, and by at most 26. Converging and vibrating the structures again in a triple-zeta basis on every atom moved 21 smaller cases' barriers by 1.2 kJ/mol (1.4%) on average, and by at most 4. The forces leave out the grid's response. Adding it, on a finer grid, moved 34 structures' free energies by 0.3 kJ/mol on average (0.4% of a typical barrier), and by at most 3.", "separate_reactants": {"about": "The zero of every level is the cluster alone at 1 mol/L, and the etchant together with its waters at 1 mol/L, each in the continuum.", "cluster": {"centre": "Si2", "centre's_charge": 1.61, "centre's_neighbours": [{"atoms": "Si2–Ge5", "group": "GeH₃, which leaves", "length_ang": 2.386, "bond_order": 0.88, "charge": 0.12}, {"atoms": "Si2–O1", "group": "OH", "length_ang": 1.647, "bond_order": 0.74, "charge": -0.92, "hydrogen_bonds_accepted": 0, "angle_from_the_leaving_atom": 112}, {"atoms": "Si2–O3", "group": "OH", "length_ang": 1.647, "bond_order": 0.74, "charge": -0.92, "hydrogen_bonds_accepted": 0, "angle_from_the_leaving_atom": 112}, {"atoms": "Si2–O4", "group": "OH", "length_ang": 1.647, "bond_order": 0.74, "charge": -0.92, "hydrogen_bonds_accepted": 0, "angle_from_the_leaving_atom": 112}], "highest_filled_eV": -9.786, "lowest_empty_eV": 0.733}, "etchant_with_its_waters": {"molecules": "C₂H₄O₃ + 3 H₂O", "highest_filled_eV": -11.032}}, "mechanism": "oxidation in several steps", "lowest_path_found": [{"point": "the reactants' complex", "molecules": "GeSiH₆O₃ + C₂H₄O₃ + 3 H₂O", "free_energy_at_25_C_kJ_per_mol": {"ωB97M-V": 18.6, "PBE0-D3(BJ)": 17.6, "r²SCAN-D4": 15.9, "LC-ωPBE-D3(BJ)": 21.6, "ωB97M-V in C-PCM": 18.3}, "energy_without_thermal_terms_by_ωB97M-V_kJ_per_mol": -46.9, "centre": "Si2", "centre's_charge": 1.54, "centre's_neighbours": [{"atoms": "Si2–Ge5", "group": "GeH₃, which leaves", "length_ang": 2.377, "bond_order": 0.91, "charge": 0.16}, {"atoms": "Si2–O1", "group": "OH", "length_ang": 1.646, "bond_order": 0.77, "charge": -0.93, "hydrogen_bonds_accepted": 0, "angle_from_the_leaving_atom": 108}, {"atoms": "Si2–O3", "group": "OH", "length_ang": 1.641, "bond_order": 0.78, "charge": -0.93, "hydrogen_bonds_accepted": 0, "angle_from_the_leaving_atom": 109}, {"atoms": "Si2–O4", "group": "OH", "length_ang": 1.661, "bond_order": 0.7, "charge": -0.9, "hydrogen_bonds_accepted": 1, "angle_from_the_leaving_atom": 113}]}, {"point": "saddle 1", "what": "Between the two ends of its descents, Si2–O6 forms and H20 moves from O6 to O13.", "unstable_mode_per_cm": "150i", "that_mode_mostly_changes": ["O6–H20"], "free_energy_at_25_C_kJ_per_mol": {"ωB97M-V": 81.2, "PBE0-D3(BJ)": 82.2, "r²SCAN-D4": 70.3, "LC-ωPBE-D3(BJ)": 89.2, "ωB97M-V in C-PCM": 102.0}, "energy_without_thermal_terms_by_ωB97M-V_kJ_per_mol": 11.1, "centre": "Si2", "centre's_charge": 1.56, "centre's_neighbours": [{"atoms": "Si2–Ge5", "group": "GeH₃, which leaves", "length_ang": 2.424, "bond_order": 0.8, "charge": 0.11}, {"atoms": "Si2–O1", "group": "OH", "length_ang": 1.679, "bond_order": 0.71, "charge": -0.92, "hydrogen_bonds_accepted": 0, "angle_from_the_leaving_atom": 126}, {"atoms": "Si2–O3", "group": "OH", "length_ang": 1.698, "bond_order": 0.66, "charge": -0.89, "hydrogen_bonds_accepted": 1, "angle_from_the_leaving_atom": 120}, {"atoms": "Si2–O4", "group": "OH", "length_ang": 1.722, "bond_order": 0.61, "charge": -0.95, "hydrogen_bonds_accepted": 0, "angle_from_the_leaving_atom": 88}, {"atoms": "Si2–O6", "group": "O(O)", "length_ang": 1.907, "bond_order": 0.44, "charge": -0.55, "hydrogen_bonds_accepted": 1, "angle_from_the_leaving_atom": 81}], "other_changing_bonds": [{"atoms": "O6–H20", "length_ang": 2.167, "bond_order": 0.04}]}, {"point": "intermediate 1", "what": "an adduct", "molecules": "GeSiC₂H₉O₆⁻ + H₃O⁺ + 2 H₂O", "free_energy_at_25_C_kJ_per_mol": {"ωB97M-V": 65.1, "PBE0-D3(BJ)": 60.6, "r²SCAN-D4": 50.0, "LC-ωPBE-D3(BJ)": 70.1, "ωB97M-V in C-PCM": 72.9}, "energy_without_thermal_terms_by_ωB97M-V_kJ_per_mol": -2.3, "centre": "Si2", "centre's_charge": 1.56, "centre's_neighbours": [{"atoms": "Si2–Ge5", "group": "GeH₃, which leaves", "length_ang": 2.428, "bond_order": 0.8, "charge": 0.11}, {"atoms": "Si2–O1", "group": "OH", "length_ang": 1.679, "bond_order": 0.71, "charge": -0.92, "hydrogen_bonds_accepted": 0, "angle_from_the_leaving_atom": 127}, {"atoms": "Si2–O3", "group": "OH", "length_ang": 1.689, "bond_order": 0.67, "charge": -0.89, "hydrogen_bonds_accepted": 1, "angle_from_the_leaving_atom": 118}, {"atoms": "Si2–O4", "group": "OH", "length_ang": 1.767, "bond_order": 0.54, "charge": -0.86, "hydrogen_bonds_accepted": 1, "angle_from_the_leaving_atom": 91}, {"atoms": "Si2–O6", "group": "O(O)", "length_ang": 1.851, "bond_order": 0.49, "charge": -0.55, "hydrogen_bonds_accepted": 0, "angle_from_the_leaving_atom": 79}], "imaginary_modes_counted_as_real_per_cm": ["14i"]}, {"point": "saddle 2", "what": "Between the two ends of its descents, H25 moves from O11 to O4.", "unstable_mode_per_cm": "567i", "that_mode_mostly_changes": ["O4–H25", "O11–H25"], "free_energy_at_25_C_kJ_per_mol": {"ωB97M-V": 58.1, "PBE0-D3(BJ)": 53.8, "r²SCAN-D4": 43.3, "LC-ωPBE-D3(BJ)": 60.5, "ωB97M-V in C-PCM": 64.3}, "energy_without_thermal_terms_by_ωB97M-V_kJ_per_mol": -2.3, "note": "By ωB97M-V, with the thermal terms, it lies under a neighbouring minimum, and so is no barrier from that side.", "centre": "Si2", "centre's_charge": 1.55, "centre's_neighbours": [{"atoms": "Si2–Ge5", "group": "GeH₃, which leaves", "length_ang": 2.42, "bond_order": 0.82, "charge": 0.12}, {"atoms": "Si2–O1", "group": "OH", "length_ang": 1.673, "bond_order": 0.72, "charge": -0.91, "hydrogen_bonds_accepted": 0, "angle_from_the_leaving_atom": 128}, {"atoms": "Si2–O3", "group": "OH", "length_ang": 1.684, "bond_order": 0.68, "charge": -0.89, "hydrogen_bonds_accepted": 1, "angle_from_the_leaving_atom": 117}, {"atoms": "Si2–O4", "group": "OH", "length_ang": 1.818, "bond_order": 0.47, "charge": -0.79, "hydrogen_bonds_accepted": 1, "angle_from_the_leaving_atom": 89}, {"atoms": "Si2–O6", "group": "O(O)", "length_ang": 1.831, "bond_order": 0.51, "charge": -0.55, "hydrogen_bonds_accepted": 0, "angle_from_the_leaving_atom": 82}], "other_changing_bonds": [{"atoms": "O4–H25", "length_ang": 1.222, "bond_order": 0.41}, {"atoms": "O11–H25", "length_ang": 1.194, "bond_order": 0.43}]}, {"point": "intermediate 2", "what": "an adduct", "molecules": "GeSiC₂H₁₀O₆ + 3 H₂O", "free_energy_at_25_C_kJ_per_mol": {"ωB97M-V": 44.8, "PBE0-D3(BJ)": 45.4, "r²SCAN-D4": 36.7, "LC-ωPBE-D3(BJ)": 49.4, "ωB97M-V in C-PCM": 47.2}, "energy_without_thermal_terms_by_ωB97M-V_kJ_per_mol": -16.4, "centre": "Si2", "centre's_charge": 1.53, "centre's_neighbours": [{"atoms": "Si2–Ge5", "group": "GeH₃, which leaves", "length_ang": 2.409, "bond_order": 0.84, "charge": 0.14}, {"atoms": "Si2–O1", "group": "OH", "length_ang": 1.668, "bond_order": 0.73, "charge": -0.91, "hydrogen_bonds_accepted": 0, "angle_from_the_leaving_atom": 124}, {"atoms": "Si2–O3", "group": "OH", "length_ang": 1.677, "bond_order": 0.69, "charge": -0.89, "hydrogen_bonds_accepted": 1, "angle_from_the_leaving_atom": 120}, {"atoms": "Si2–O4", "group": "OH₂", "length_ang": 1.874, "bond_order": 0.41, "charge": -0.72, "hydrogen_bonds_accepted": 0, "angle_from_the_leaving_atom": 90}, {"atoms": "Si2–O6", "group": "O(O)", "length_ang": 1.816, "bond_order": 0.52, "charge": -0.54, "hydrogen_bonds_accepted": 0, "angle_from_the_leaving_atom": 83}], "imaginary_modes_counted_as_real_per_cm": ["77i", "5i"]}, {"point": "saddle 3", "what": "Between the two ends of its descents, Ge5–O6 forms, Si2–Ge5 breaks, O6–O7 breaks and H25 moves from O4 to O12.", "unstable_mode_per_cm": "449i", "that_mode_mostly_changes": ["O6–O7", "Ge5–O6"], "free_energy_at_25_C_kJ_per_mol": {"ωB97M-V": 74.0, "PBE0-D3(BJ)": 60.4, "r²SCAN-D4": 31.2, "LC-ωPBE-D3(BJ)": 91.7, "ωB97M-V in C-PCM": 79.4}, "energy_without_thermal_terms_by_ωB97M-V_kJ_per_mol": 12.5, "centre": "Si2", "centre's_charge": 1.62, "centre's_neighbours": [{"atoms": "Si2–Ge5", "group": "GeH₃, which leaves", "length_ang": 2.477, "bond_order": 0.68, "charge": 0.17}, {"atoms": "Si2–O1", "group": "OH", "length_ang": 1.663, "bond_order": 0.71, "charge": -0.89, "hydrogen_bonds_accepted": 1, "angle_from_the_leaving_atom": 120}, {"atoms": "Si2–O3", "group": "OH", "length_ang": 1.663, "bond_order": 0.73, "charge": -0.91, "hydrogen_bonds_accepted": 0, "angle_from_the_leaving_atom": 123}, {"atoms": "Si2–O4", "group": "OH₂", "length_ang": 1.834, "bond_order": 0.43, "charge": -0.72, "hydrogen_bonds_accepted": 0, "angle_from_the_leaving_atom": 89}, {"atoms": "Si2–O6", "group": "O(O)", "length_ang": 1.737, "bond_order": 0.61, "charge": -0.55, "hydrogen_bonds_accepted": 0, "angle_from_the_leaving_atom": 74}], "other_changing_bonds": [{"atoms": "O4–H25", "length_ang": 1.027, "bond_order": 0.65}, {"atoms": "Ge5–O6", "length_ang": 2.608, "bond_order": 0.16}, {"atoms": "O6–O7", "length_ang": 1.645, "bond_order": 0.72}, {"atoms": "O12–H25", "length_ang": 1.539, "bond_order": 0.18}]}, {"point": "the products' complex", "molecules": "GeSiH₆O₄ + C₂H₄O₂ + 3 H₂O", "free_energy_at_25_C_kJ_per_mol": {"ωB97M-V": -465.9, "PBE0-D3(BJ)": -448.9, "r²SCAN-D4": -456.0, "LC-ωPBE-D3(BJ)": -460.2, "ωB97M-V in C-PCM": -455.7}, "energy_without_thermal_terms_by_ωB97M-V_kJ_per_mol": -536.1, "centre": "Si2", "centre's_charge": 1.92, "centre's_neighbours": [{"atoms": "Si2–Ge5", "group": "GeH₃(O), which leaves", "length_ang": 3.161, "bond_order": 0, "charge": 0.82}, {"atoms": "Si2–O1", "group": "OH", "length_ang": 1.63, "bond_order": 0.77, "charge": -0.94, "hydrogen_bonds_accepted": 0}, {"atoms": "Si2–O3", "group": "OH", "length_ang": 1.642, "bond_order": 0.74, "charge": -0.92, "hydrogen_bonds_accepted": 0}, {"atoms": "Si2–O4", "group": "OH", "length_ang": 1.63, "bond_order": 0.76, "charge": -0.94, "hydrogen_bonds_accepted": 0}, {"atoms": "Si2–O6", "group": "O(Ge)", "length_ang": 1.637, "bond_order": 0.73, "charge": -0.97, "hydrogen_bonds_accepted": 1}]}], "barrier": {"at_25_C_kJ_per_mol": {"ωB97M-V": 81.2, "PBE0-D3(BJ)": 82.2, "r²SCAN-D4": 70.3, "LC-ωPBE-D3(BJ)": 91.7, "ωB97M-V in C-PCM": 102.0}, "range_over_the_methods_kJ_per_mol": 31.7, "that_range_as_percent_of_ωB97M-V's_barrier": 39, "by_ωB97M-V_it_runs": "from the separate reactants to saddle 1", "its_parts_by_ωB97M-V_kJ_per_mol": {"energy_in_a_vacuum": 37.3, "the_continuum": -26.2, "zero_point_energy": 10.5, "thermal_enthalpy": -4.1, "minus_T_times_entropy": 63.7}, "the_same_rise_by_the_structures'_B3LYP-D4_kJ_per_mol": 87.7}, "rates": [{"celsius": 25, "barrier_by_ωB97M-V_kJ_per_mol": 81.2, "log10_of_the_rate_per_second_with_1_mol_per_L_of_etchant": {"ωB97M-V": -1.4, "PBE0-D3(BJ)": -1.6, "r²SCAN-D4": 0.5, "LC-ωPBE-D3(BJ)": -3.3, "ωB97M-V in C-PCM": -5.1}, "log10_of_the_dilute_rate_constant_from_the_separate_reactants_by_ωB97M-V_L_per_mol_s": -1.4}, {"celsius": 80, "barrier_by_ωB97M-V_kJ_per_mol": 93.1, "log10_of_the_rate_per_second_with_1_mol_per_L_of_etchant": {"ωB97M-V": -0.9, "PBE0-D3(BJ)": -1.0, "r²SCAN-D4": 0.7, "LC-ωPBE-D3(BJ)": -2.3, "ωB97M-V in C-PCM": -4.0}}], "another_path": {"mechanism": "oxidation in one step", "points": ["the reactants' complex", {"point": "saddle 4", "what": "Between the two ends of its descents, Si2–O6 forms, Ge5–O6 forms, Si2–Ge5 breaks, O6–O7 breaks and H20 moves from O6 to O13.", "unstable_mode_per_cm": "426i", "that_mode_mostly_changes": ["O6–O7", "Ge5–O6", "Si2–O6"], "free_energy_at_25_C_kJ_per_mol": {"ωB97M-V": 92.3, "PBE0-D3(BJ)": 83.1, "r²SCAN-D4": 54.7, "LC-ωPBE-D3(BJ)": 110.3, "ωB97M-V in C-PCM": 108.4}, "energy_without_thermal_terms_by_ωB97M-V_kJ_per_mol": 23.6, "centre": "Si2", "centre's_charge": 1.61, "centre's_neighbours": [{"atoms": "Si2–Ge5", "group": "GeH₃, which leaves", "length_ang": 2.48, "bond_order": 0.69, "charge": 0.12}, {"atoms": "Si2–O1", "group": "OH", "length_ang": 1.677, "bond_order": 0.71, "charge": -0.92, "hydrogen_bonds_accepted": 0, "angle_from_the_leaving_atom": 128}, {"atoms": "Si2–O3", "group": "OH", "length_ang": 1.684, "bond_order": 0.67, "charge": -0.91, "hydrogen_bonds_accepted": 1, "angle_from_the_leaving_atom": 118}, {"atoms": "Si2–O4", "group": "OH", "length_ang": 1.706, "bond_order": 0.63, "charge": -0.94, "hydrogen_bonds_accepted": 0, "angle_from_the_leaving_atom": 86}, {"atoms": "Si2–O6", "group": "O(O)", "length_ang": 1.842, "bond_order": 0.49, "charge": -0.52, "hydrogen_bonds_accepted": 1, "angle_from_the_leaving_atom": 74}], "other_changing_bonds": [{"atoms": "Ge5–O6", "length_ang": 2.659, "bond_order": 0.14}, {"atoms": "O6–O7", "length_ang": 1.604, "bond_order": 0.77}, {"atoms": "O6–H20", "length_ang": 1.689, "bond_order": 0.12}]}, "the products' complex"], "barrier_at_25_C_kJ_per_mol": {"ωB97M-V": 92.3, "PBE0-D3(BJ)": 83.1, "r²SCAN-D4": 54.7, "LC-ωPBE-D3(BJ)": 110.3, "ωB97M-V in C-PCM": 108.4}}, "net_reaction": {"about": "That bond's reaction with the neutral reagent, between separate molecules in the continuum with no explicit water, each at 1 mol/L but for water, which is pure. The path's own products may differ from these, as by taking up water. Against eight measured equilibria, ωB97M-V's net reactions are 28 kJ/mol (109%) too favourable for the four in which HF replaces a borate's OH, and 6 (47%) off on average for the rest.", "smiles": "CC(=O)OO + O[Si](O)(O)[GeH3] >> CC(=O)O + O[Si](O)(O)[O][GeH3]", "free_energy_at_25_C_kJ_per_mol": {"ωB97M-V": -473.2, "PBE0-D3(BJ)": -449.8, "r²SCAN-D4": -454.2, "LC-ωPBE-D3(BJ)": -467.8, "CCSD(T)": -477.8, "ωB97M-V in C-PCM": -468.5}, "energy_without_thermal_terms_by_ωB97M-V_kJ_per_mol": -481.9}, "other_saddles_or_held_points": {"about": "These are the structures' own B3LYP-D4 energies, with no thermal terms, above the reactants' complex. None is on the paths above.", "list": [{"between": ["the reactants' complex", "intermediate 2"], "is_a_saddle": true, "energy_kJ_per_mol": 90.0, "changing_bonds_ang": ["Si–O 2.63", "O–H 1.10", "O–H 1.34"]}]}, "starts_in_the_search": 7078, "series": ["Si–GeH₃, with OH or GeH₃ on the centre, in which what changes is the number of GeH₃ groups on the centre", "Si–GeH₃, with H or OH on the centre, in which what changes is the number of OH groups on the centre", "Si–GeH₃, with OH or F on the centre, in which what changes is the number of F groups on the centre", "M(OH)₃–M′H₃, in which what changes is the elements M and M′", "Si(OH)₃–GeH₃ with each etchant"], "structures_ang": {"the separate cluster": ["O -0.523 -1.989 -0.038", "Si 0.410 -0.636 0.072", "O 1.190 -0.722 1.519", "O 1.567 -0.769 -1.092", "Ge -0.868 1.366 -0.151", "H -1.134 -2.079 -0.785", "H 0.675 -0.618 2.335", "H 2.160 -0.019 -1.254", "H -1.792 1.560 1.068", "H -1.745 1.314 -1.419", "H 0.060 2.593 -0.255"], "the reactants' complex": ["O -0.787 0.507 -1.268", "Si -0.771 1.442 0.087", "O -2.202 1.426 0.889", "O 0.356 0.842 1.150", "Ge -0.294 3.671 -0.586", "O 1.234 -2.207 0.142", "O 1.745 -1.938 -1.167", "C 2.407 -0.765 -1.248", "C 2.948 -0.557 -2.629", "O 2.531 0.005 -0.316", "O -0.362 -0.869 3.193", "O -2.640 -1.138 1.776", "O -1.342 -2.052 -0.418", "H -1.000 -0.448 -1.134", "H -2.504 0.554 1.248", "H 1.179 0.485 0.747", "H -0.246 4.612 0.635", "H -1.362 4.206 -1.562", "H 1.075 3.738 -1.293", "H -1.745 -2.785 -0.909", "H 2.795 -1.433 -3.271", "H 2.435 0.317 -3.061", "H 4.019 -0.321 -2.551", "H -0.416 -0.379 4.027", "H -0.045 -0.212 2.528", "H 0.242 -2.194 -0.037", "H -3.423 -1.499 2.220", "H -1.904 -1.137 2.443", "H -1.923 -1.873 0.364"], "saddle 1": ["O -2.067 0.984 -2.029", "Si -1.661 -0.088 -0.802", "O -1.724 0.589 0.754", "O -3.227 -0.798 -0.707", "Ge -0.780 -2.326 -1.113", "O 0.191 0.337 -0.966", "O 0.530 1.733 -1.280", "C 0.838 2.473 -0.211", "C 1.296 3.846 -0.594", "O 0.754 2.050 0.933", "O 2.567 -2.664 0.601", "O -0.881 -1.257 2.587", "O 1.387 -0.660 1.645", "H -1.355 1.575 -2.314", "H -0.937 1.118 0.982", "H -3.949 -0.172 -0.541", "H -1.582 -3.063 -2.217", "H 0.705 -2.489 -1.527", "H -0.954 -3.184 0.167", "H 1.152 -0.005 0.946", "H 2.373 3.916 -0.373", "H 0.771 4.582 0.032", "H 1.128 4.055 -1.658", "H 2.124 -2.860 -0.245", "H 3.489 -2.466 0.365", "H -1.387 -0.642 1.997", "H -1.141 -2.148 2.302", "H 0.480 -0.973 2.066", "H 1.861 -1.462 1.202"], "intermediate 1": ["O -1.709 1.090 -1.607", "Si -0.610 0.170 -0.733", "O -0.162 0.840 0.752", "O -1.925 -0.790 -0.045", "Ge 0.533 -1.841 -1.471", "O 0.849 0.886 -1.618", "O 0.862 2.334 -1.888", "C 1.502 3.062 -0.963", "C 1.649 4.489 -1.399", "O 1.914 2.602 0.090", "O -1.593 -2.252 1.963", "O -0.040 -0.541 3.063", "O -0.263 -4.413 1.377", "H -1.317 1.785 -2.155", "H 0.648 1.385 0.689", "H -2.735 -0.284 0.127", "H 1.899 -2.053 -0.772", "H -0.291 -3.125 -1.184", "H 0.821 -1.871 -2.991", "H -0.040 -4.342 0.433", "H 2.702 4.645 -1.685", "H 1.423 5.146 -0.547", "H 1.005 4.727 -2.254", "H -1.088 -3.102 1.733", "H -1.747 -1.693 1.083", "H -0.067 0.045 2.258", "H -0.976 -1.651 2.519", "H -0.795 -5.222 1.449", "H -0.448 -0.026 3.777"], "saddle 2": ["O -1.665 0.890 -1.749", "Si -0.568 0.171 -0.712", "O -0.219 1.038 0.690", "O -1.963 -0.679 0.086", "Ge 0.552 -1.958 -0.972", "O 0.899 0.773 -1.627", "O 0.882 2.169 -2.084", "C 1.475 3.032 -1.245", "C 1.602 4.391 -1.867", "O 1.859 2.728 -0.128", "O -1.740 -1.943 2.131", "O 0.160 -0.346 3.032", "O -1.049 -4.452 1.541", "H -1.280 1.483 -2.411", "H 0.581 1.594 0.594", "H -2.779 -0.155 0.147", "H 1.284 -2.329 0.342", "H -0.458 -3.102 -1.236", "H 1.605 -2.034 -2.099", "H -0.333 -4.802 2.096", "H 0.985 4.491 -2.767", "H 2.661 4.537 -2.137", "H 1.329 5.150 -1.121", "H -1.442 -2.878 1.934", "H -1.857 -1.340 1.108", "H 0.086 0.196 2.208", "H -0.985 -1.470 2.593", "H -0.677 -4.436 0.643", "H 1.054 -0.721 3.009"], "intermediate 2": ["O -1.143 0.284 -1.752", "Si -0.049 -0.429 -0.714", "O 0.095 0.299 0.790", "O -1.498 -1.443 -0.095", "Ge 1.162 -2.451 -1.213", "O 1.416 0.370 -1.430", "O 1.298 1.790 -1.767", "C 1.733 2.620 -0.803", "C 1.775 4.036 -1.291", "O 2.053 2.245 0.311", "O -1.145 -3.029 1.939", "O -0.151 -0.882 3.250", "O -3.680 -0.120 0.536", "H -0.769 0.949 -2.348", "H 0.855 0.914 0.836", "H -2.335 -0.925 0.123", "H 2.694 -2.308 -1.086", "H 0.739 -3.622 -0.298", "H 0.869 -2.890 -2.667", "H -4.078 0.321 -0.232", "H 2.832 4.301 -1.457", "H 1.373 4.694 -0.509", "H 1.221 4.165 -2.229", "H -0.439 -3.661 1.731", "H -1.346 -2.096 0.669", "H -0.028 -0.415 2.387", "H -0.729 -2.359 2.542", "H -3.465 0.602 1.148", "H 0.739 -0.958 3.626"], "saddle 3": ["O -0.428 0.451 -1.079", "Si -0.085 0.092 0.509", "O -0.641 1.171 1.645", "O -1.674 -0.810 0.662", "Ge 1.121 -1.994 1.084", "O 1.601 0.510 0.533", "O 2.011 2.091 0.336", "C 2.160 2.445 -0.923", "C 2.805 3.801 -1.062", "O 1.827 1.758 -1.886", "O -2.328 -1.583 3.058", "O -2.240 -2.694 -0.984", "O -1.792 -0.949 -2.996", "H 0.354 0.842 -1.533", "H 0.033 1.777 1.984", "H -1.951 -1.087 1.597", "H 2.659 -2.055 1.075", "H 0.642 -2.375 2.507", "H 0.600 -3.079 0.110", "H -2.583 -0.460 -3.269", "H 2.774 4.374 -0.127", "H 2.308 4.353 -1.872", "H 3.858 3.638 -1.346", "H -2.646 -0.855 3.617", "H -1.885 -1.584 0.021", "H -1.518 -3.343 -0.982", "H -1.510 -1.885 3.486", "H -1.340 -0.368 -2.337", "H -2.132 -2.183 -1.829"], "the products' complex": ["O 1.678 2.342 0.752", "Si 0.805 1.535 1.868", "O 1.384 1.937 3.351", "O -0.759 1.982 1.966", "Ge -0.080 -1.490 2.111", "O 0.939 -0.067 1.558", "O -0.688 -0.104 -1.613", "C -0.768 -1.337 -1.675", "C -2.064 -2.055 -1.891", "O 0.274 -2.120 -1.527", "O 1.528 1.485 -1.798", "O 2.390 -0.920 -0.623", "O -2.398 1.434 -0.094", "H 1.625 2.068 -0.201", "H 2.328 1.809 3.522", "H -1.365 1.796 1.199", "H -0.298 -1.307 3.620", "H -1.386 -1.428 1.311", "H 0.783 -2.707 1.767", "H 1.987 -0.595 0.217", "H -2.813 -1.378 -2.321", "H -2.421 -2.406 -0.909", "H -1.919 -2.937 -2.530", "H 1.457 2.123 -2.523", "H 0.706 0.938 -1.822", "H 2.479 -0.110 -1.161", "H 1.115 -1.610 -1.237", "H -1.873 0.893 -0.726", "H -2.646 2.230 -0.589"], "saddle 4": ["O -2.103 0.235 -2.195", "Si -1.575 -0.840 -1.022", "O -1.846 -0.302 0.550", "O -2.916 -1.888 -1.142", "Ge -0.179 -2.866 -1.335", "O 0.164 -0.238 -1.111", "O 0.492 1.310 -1.371", "C 0.346 2.127 -0.347", "C 0.858 3.509 -0.650", "O -0.127 1.808 0.742", "O 2.132 1.242 2.409", "O -0.349 -1.878 2.277", "O 1.642 -0.872 1.041", "H -1.484 0.946 -2.418", "H -1.251 0.447 0.780", "H -3.775 -1.445 -1.224", "H -0.405 -3.324 -2.799", "H 1.348 -2.855 -1.115", "H -0.747 -3.982 -0.420", "H 1.177 -0.589 0.194", "H 1.814 3.628 -0.115", "H 0.146 4.247 -0.255", "H 1.024 3.666 -1.723", "H 1.390 1.791 2.092", "H 2.935 1.730 2.163", "H -1.041 -1.417 1.742", "H -0.473 -2.824 2.097", "H 1.900 -0.025 1.562", "H 0.901 -1.343 1.591"]}, "run_times": ["search by a learned potential (OrbMol-v2) plus a model of solvation (29 atoms): 754 s on 32 vCPUs (AMD EPYC).", "convergence of saddles, with the descents to their ends, by B3LYP-D4 in C-PCM water, in PySCF, 5 runs (29 atoms): 588 to 1,294 s each on 16 vCPUs (AMD EPYC, Intel Xeon).", "relaxation of the lowest candidates by B3LYP-D4 in C-PCM water, in PySCF, 6 runs (29 atoms): 125 to 780 s each on 16 vCPUs (AMD EPYC).", "vibrations by B3LYP-D4 in C-PCM water, in PySCF, 8 runs (29 atoms): 615 to 1,122 s each on 32 vCPUs (AMD EPYC, Intel Xeon).", "def2-TZVPD single points in PySCF, in four functionals in SMD water, and in ωB97M-V also in C-PCM and a vacuum, 9 runs (29 atoms): 619 to 1,056 s each on 8 vCPUs (AMD EPYC, Intel Xeon).", "search by a learned potential (OrbMol-v2) plus a model of solvation, 3 runs (11 to 18 atoms): 26 to 634 s each on 16 vCPUs (AMD EPYC, Intel Xeon).", "relaxation of the lowest candidates by B3LYP-D4 in C-PCM water, in PySCF, 5 runs (8 to 18 atoms): 30 to 246 s each on 4 vCPUs (AMD EPYC).", "vibrations by B3LYP-D4 in C-PCM water, in PySCF, 4 runs (8 to 12 atoms): 50 to 251 s each on 4 vCPUs (AMD EPYC, Intel Xeon).", "vibrations by B3LYP-D4 in C-PCM water, in PySCF (18 atoms): 214 s on 16 vCPUs (AMD EPYC).", "search by a learned potential (OrbMol-v2) plus a model of solvation, 2 runs (8 to 9 atoms): 22 to 279 s each on 4 vCPUs (AMD EPYC).", "def2-TZVPD single points in PySCF, in four functionals in SMD water, and in ωB97M-V also in C-PCM and a vacuum, 5 runs (8 to 18 atoms): 44 to 325 s each on 4 vCPUs (AMD EPYC)."]}